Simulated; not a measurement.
{"formula": "Tb3NiSi2", "space_group": "Pnma", "property": "surface energy and work function", "of": {"face": "(0 0 1)", "termination": "Tb, with Si at 0.12 Å beneath it as cut"}, "method": {"name": "r²SCAN on a slab", "program": "our DFT code", "known_error": "In our r²SCAN tests on four faces of Fe and Ni, work functions were 0.25 to 1.0 eV too low, and Fe's mean surface energy matched measurement; other magnets' are untested."}, "notes": ["The slab was started in the crystal's magnetic order, and no other was tried at the face.", "The surface stress is rough: in our test on one face of a metal, it went from 0.8 to 1.9 N/m with the mesh and the thickness.", "The cut breaks 12.9 Tb–Si (2.99 to 3.03 Å), 8.6 Tb–Tb (3.63 Å) and 4.3 Tb–Ni (2.82 Å) bonds per nm², besides 4.3 Tb–Si (3.64 Å) contacts, for the two new faces together.", "The slab is bare and stoichiometric. A learned potential (PET-OMat) chose its cut and starting positions, from which r²SCAN relaxed it. A reconstruction may have been missed, and no other thickness was tried.", "The remaining notes are on the crystal's structure and ground state.", "Tb is calculated as trivalent, with its 4f electrons held in the core, so their moment and levels are left out. Its PAW file is pslibrary's, regenerated with an added f projector that was set by agreement with VASP."], "caution": "The crystal's structure or ground state is in some doubt; see the notes after the results.", "structure": {"cell": {"a": 11.323, "b": 4.119, "c": 11.301}, "sites": [["Tb", "4c", 0.0598, 0.25, 0.1251], ["Tb", "4c", 0.2149, 0.25, 0.8034], ["Tb", "4c", 0.3823, 0.25, 0.0576], ["Ni", "4c", 0.1285, 0.25, 0.3652], ["Si", "4c", 0.3021, 0.25, 0.493], ["Si", "4c", 0.4741, 0.25, 0.8137]], "relaxed_in": "r²SCAN", "starting_structure": "a calculated one from the Materials Project", "slab": {"atoms": 24, "thickness_A": 11.3, "surface_cell": {"a": 4.12, "b": 11.32, "gamma": 90.0}}}, "values": {"surface_energy_J_per_m2": 1.26, "work_function_eV": 3.48, "tensile_surface_stress_averaged_over_directions_N_per_m": 1.0, "outer_atoms_move_out_from_slab_middle_A": {"Tb": -0.11}}, "ground_state": {"method": "r²SCAN", "program": "our DFT code", "energy_above_hull_meV_per_atom": 0, "magnetic_order_without_4f_moments": "ferromagnetic", "kind_of_order_is_decided_in_this_method": false}, "notes_on_the_results": {"notes": ["The remaining notes are on the crystal's structure and ground state.", "The magnetic order is undecided, since a rougher run with opposed spins, which are slight within the atomic spheres, ended near or below parallel spins and wasn't followed up. DFT often gives a metal weak moments, outside its 4f shells, that the real one lacks, so this one's may not be real. In the real crystal, ordered 4f spins can induce such weak moments, and set their order."]}, "run_times": {"this_property": ["The learned potential PET-OMat, first guess at the structure, which DFT may not use (24 atoms): 8 s on 4 vCPUs (AMD EPYC).", "The learned potential PET-OMat, screening and relaxations of candidate slabs, 3 runs (at most 96 atoms): from 62 s (1 face) to 3.9 min (13 faces) on 16 vCPUs (AMD EPYC), summing to 6.1 min.", "Our DFT code, r²SCAN relaxation in a fixed cell (48 atoms, 27 k-points, spin-polarised, cell with vacuum, 7 steps): 19 s on one H100 GPU.", "Our DFT code, r²SCAN relaxation in a fixed cell, 2 runs (24 atoms, 36 k-points, spin-polarised, cell with vacuum): 74 s (6 steps) and 2.8 min (5 steps) on 16 vCPUs.", "Our DFT code, r²SCAN single point, 2 runs (spin-polarised): 9 s (24 atoms, 504 k-points) and 22 s (48 atoms, 56 k-points, cell with vacuum) on one H100 GPU.", "Our DFT code, r²SCAN single point, 3 runs (24 atoms, spin-polarised): from 2.4 min (70 k-points, cell with vacuum) to 4.2 min (420 k-points) on 16 vCPUs (Intel Xeon), summing to 9.1 min.", "Our DFT code, r²SCAN single point (24 atoms, 70 k-points, spin-polarised, cell with vacuum): 13 min on 4 vCPUs (Intel Xeon 6975P-C).", "Together these used 6.0 vCPU-hours and 50 s of an H100.", "These runs were for 3 cuts of its faces together."]}}